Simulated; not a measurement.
{"formula": "Sc2TiO5", "space_group": "Pnma", "property": "spin–orbit splittings at the band edges", "method": {"name": "r²SCAN with spin–orbit coupling", "program": "dft", "known_error": "In our tests on 11 semiconductors with no atom heavier than tellurium, r²SCAN's split-off energies were typically 5% under the measured ones (in Carrier and Wei, arXiv:cond-mat/0403409), while its gaps are usually too narrow, and its spin splittings have had only one test against measurement (Sakano et al., arXiv:1205.3005)."}, "notes": ["The bands, and so the gap, were made self-consistent with spin–orbit coupling, with no atom moved.", "The crystal has an inversion, which with time reversal keeps every level twofold, so no band's spins are split.", "Coordinates of k are in the reciprocal axes of the conventional cell.", "The remaining notes are on the crystal's structure and ground state.", "In a wide-gap oxide of Ti, V, Nb, Ta, Mo or W, the gap in r²SCAN is typically 0 to 15% below the measured edge of absorption, by our tests."], "caution": "The crystal's structure or ground state is in some doubt; see the notes after the results.", "structure": {"cell": {"a": 7.02, "b": 3.515, "c": 14.432}, "sites": [["Sc", "4c", 0.0715, 0.25, 0.0968], ["Sc", "4c", 0.1484, 0.25, 0.7264], ["Ti", "4c", 0.1278, 0.25, 0.4285], ["O", "4c", 0.2879, 0.25, 0.3284], ["O", "4c", 0.353, 0.25, 0.5063], ["O", "4c", 0.3706, 0.25, 0.1486], ["O", "4c", 0.4232, 0.25, 0.6855], ["O", "4c", 0.4394, 0.25, 0.9461]], "relaxed_in": "r²SCAN", "starting_structure": "a calculated one from the Alexandria database"}, "values": {"r²SCAN_gap_without_the_coupling_eV": 3.65, "r²SCAN_gap_with_the_coupling_eV": 3.65, "valence_top_at": "Γ", "conduction_bottom_at": "near k = (0.44, 0, 0.06)", "valence_spin_splitting_meV": 0, "valence_spin_splitting_coefficient_α_eV_Å": 0, "conduction_spin_splitting_meV": 0, "conduction_spin_splitting_coefficient_α_eV_Å": 0}, "ground_state": {"method": "r²SCAN", "program": "dft", "energy_above_hull_meV_per_atom": 32, "magnetic_order": "none"}, "notes_on_the_results": {"notes": ["Without the coupling, neither edge is a threefold level that lies clear of the other bands, so no split-off energy is given.", "The remaining notes are on the crystal's structure and ground state.", "The crystal lies 32 meV per atom above another structure of this formula, one from the Materials Project in space group Cmc2_1."]}, "run_times": {"this_property": ["r²SCAN+SOC single point with band energies (32 atoms, 30 k-points, with a search for the band edges over many further k-points): 58 s on 16 vCPUs (AMD EPYC)."]}}